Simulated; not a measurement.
{"formula": "Ti8FeNi3", "space_group": "P4/mmm", "property": "optical response and colour of a metal", "method": {"name": "r²SCAN", "program": "dft", "known_error": "In our tests on 21 metals, its reflectance near 633 nm missed the measured one by 4 percentage points in the median, but by 19 to 28 in copper, TiN and AuAl₂, and in an earlier test by 38 in VN."}, "notes": ["The spectrum is that of independent particles, without local fields or spin–orbit coupling. The free electrons' damping isn't calculated, but taken as 0.1 eV. The transitions between bands are smeared by 0.1 eV, and their lifetimes, which would smooth peaks and dips, are left out.", "A reflectance is a flat surface's at normal incidence, and the colour is that of its mirror reflection in daylight. They and ε are means over polarisations. The film is free-standing and has that mean ε, and the sunlight is AM1.5G. The sphere is far smaller than the wavelength, and a value for a range is a mean over photon energy. The dip is the lowest clear local minimum from 390 to 750 nm, and its place is only rough.", "The lowest plasmon is taken as the first energy at which ε₁ rises through zero with an ε₂ under 2, or under 5 if that zero is sharp. The strongest peak of energy loss can lie far higher. Over 8 eV ε₁ often grazes zero, so the plasmon can be many eV wide, and another zero could have counted. Its energy hasn't been tested against measurement.", "The remaining notes are on the crystal's structure and ground state.", "r²SCAN puts the magnetic metals Cr, Fe and Co too low in energy beside many of their compounds, so one that has been made can seem unstable, most of all where that element is among its competing phases."], "values": {"unscreened_plasma_energy_of_free_electrons_eV": 3.81, "least_unscreened_plasma_energy_over_polarisations_eV": 2.52, "polarisation_of_plasmon_and_onset": "across c", "lowest_plasmon_eV": 16.23, "interband_onset_eV": null, "reflectance_percent": {"450 nm": 52, "550 nm": 59, "633 nm": 58, "650 nm": 58}, "permittivity_at_633_nm": {"ε1": 0.5, "ε2": 26}, "dip_in_reflectance": {"wavelength_nm": 430, "reflectance_percent": 50}, "interband_ε2": {"0.5 eV": 61, "0.75 eV": 48, "1 eV": 36, "1.25 eV": 38, "1.5 eV": 33, "2 eV": 26, "3 eV": 17, "5 eV": 9.2}, "colour_CIELAB": {"L*": 81, "a*": -3, "b*": 5, "C*": 6}, "sunlight_absorbed_by_an_opaque_piece_percent": 40, "daylight_through_a_10_nm_film_percent": 18, "width_of_hyperbolic_range_eV": 0.0, "absorption_of_a_small_sphere_in_water_um2_per_um3": {"400 to 700 nm": 13, "700 to 1350 nm": 4.3}, "mean_interband_ε2_from_800_to_2500_nm": 42}, "structure": {"cell": {"a": 2.983, "c": 19.328}, "sites": [["Ti", "2g", 0, 0, 0.1698], ["Ti", "2g", 0, 0, 0.3275], ["Ti", "2h", 0.5, 0.5, 0.0753], ["Ti", "2h", 0.5, 0.5, 0.421], ["Fe", "1a", 0, 0, 0], ["Ni", "1b", 0, 0, 0.5], ["Ni", "2h", 0.5, 0.5, 0.2487]], "relaxed_in": "r²SCAN", "starting_structure": "a guess, made by putting other elements into another crystal's structure, and relaxing or resizing it with learned potentials"}, "ground_state": {"method": "r²SCAN", "program": "dft", "energy_above_hull_meV_per_atom": 19, "magnetic_order": "none"}, "notes_on_the_results": {"notes": ["The free electrons' plasma energy is 3.81 eV (4.3 across c and 2.5 along c). The plasmon is given for light polarised across c, where the crystal conducts best. That polarisation's ε₁ first rises through zero at 0.90 eV, but with an ε₂ of 40 that is too damped to count as a plasmon. The lowest zero that is sharp, or has little loss, is the plasmon at 16.23 eV.", "For light polarised across c, the ε₂ of the transitions between bands is already over 1 at 0.3 eV, the lowest energy that is looked at, so no onset is given. A clear window, in which it stays under 1 just above the plasmon, is looked for only where the plasmon lies under 5 eV.", "The absorption of a small sphere of it in water has no strong, clear peak between 0.5 and 5 eV, but rises to 49 μm² per μm³ by 5 eV. The sphere's plasmon needs ε₁ near −3.5 and a small ε₂.", "From 2.61 eV to 3.29 eV, ε₁ is negative for one polarisation and positive for another, and that is the widest of several such stretches. But to count as hyperbolic it has to be larger in size than ε₂ in both, and no such range is 0.05 eV wide. Within that stretch it comes nearest at 2.77 eV, where ε is −2.3 + 16i across c and 2.4 + 16i along c."]}, "run_times": {"this_property": ["r²SCAN single point with independent-particle optics (12 atoms, 400 k-points, 201 bands, k·p interpolation between the k-points): 2.6 min on 4 vCPUs (Intel Xeon)."]}}